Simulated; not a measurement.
{"fragment": "H2O", "formula": "H2O", "covered_by": "O*, 18 in the cell, or 11.8 a nm²", "face": "TaSi₂(10-12)", "about": "Part of a network of reactions for the thermal atomic layer deposition of TaSi2 on itself. The slab was cut from the crystal at rev-vdW-DF2's lattice (a = 4.800, c = 6.586 Å), and is 7.6 Å thick, with its lowest 52% of atoms held and Si outermost. In rev-vdW-DF2 it had the lowest surface energy of 24 endings of 6 low-index faces that aren't polar, each in its smallest cell, at chemical potentials midway between those of the film's equilibria with its two neighbouring solids. In rev-vdW-DF2's tests of this slab with Cl, CO and an adatom, a finer k-mesh than the energies' moved an energy of adsorption by up to 0.009 eV (0.6%), a wider cell (where the site was the same) by 0.01 eV (0.7%), and more held layers by 0.06 eV (3.8%), where the percentages are of those energies' mean size.", "method": "Plane-wave PAW DFT in our DFT code. rev-vdW-DF2 made the structures and vibrations, from starts that learned potentials proposed, and r²SCAN+rVV10, optB88-vdW and RPBE are single points on those structures. optB88-vdW is close kin to rev-vdW-DF2, so their agreement shows little. RPBE has no dispersion, so it binds large fragments too weakly, to the slab and to each other. A star marks what is adsorbed. Energies are electronic, with no zero-point energy unless they say so. PET-MAD ran with D3 dispersion. The slab is Ta27Si60, with its lowest 45 atoms held, in a cell of 1.53 nm² by 22.5 Å, with a dipole correction. Its k-mesh is 2×2 shifted for structures and 3×3 shifted for energies, which are extrapolated from a Gaussian smearing of 0.2 eV. Each energy had a search for lower electronic states. rev-vdW-DF2's also tested for a magnet, and the other methods have spin only where it found one. In a bond or a structure the slab's atoms are marked (s) and the layer's (l), and z is from the slab's highest atom under the layer alone. Atoms count as bonded within 1.22 times the sum of their covalent radii plus 0.1 Å, and hollows of different stacking aren't told apart. Wavenumbers are with the slab held still, so by the reduced mass the stretch of a bond to one of its atoms is too low, by up to about half where that atom is much the lighter. The layer is held still too, so the stretch of a heavy atom's bond to one of its light atoms can be several times too low. The layer's copies are spectators, and whatever the equation names is added to them. Every structure has that same count, which stay whole on the slab but are arranged anew, and its energy is taken against the layer alone, as its own search arranged it, which needn't be the lowest way. What is added can squeeze the spectators into the rest of a small cell, which can cost more than on a wide face at this coverage. Only a metal atom that is added, bare or in a complex, may bond to spectators, and not if one of its ligands is their like. Any other bond to one counts as another species, and so as another step. Whether such a layer would form, or last at a process's temperature, isn't tested here.", "the_layer_alone_in_rev-vdW-DF2": {"copies_by_their_bonds": {"O to 2 Si": 6, "O to 1 Si and 2 Ta": 6, "O to 2 Si and 1 Ta": 3, "O to 1 Si and 1 Ta": 3}, "copies_under_a_slab_atom": 1, "it_rebuilds_the_face": "It moves atoms of the slab by up to about 1.1 Å."}, "known_errors": ["Against 9 binding energies of H, O and small molecules on Ru, Rh and Ir, derived from measurements, the mean absolute error was 0.33 eV (29% of the mean size) in rev-vdW-DF2, 0.49 (43%) in r²SCAN+rVV10, 0.33 (29%) in optB88-vdW and 0.29 (25%) in RPBE. In rev-vdW-DF2, all of them were too strong. RPBE's error is mostly that of NH₃ and two alkanes, which it binds too weakly or not at all. In rev-vdW-DF2, 7 differences between them of over 0.2 eV (0.61 on average) were 25% off, and 100% had the right sign. So rev-vdW-DF2 missed our pass mark (0.2 eV and 25%, with differences under 50% off and 85% right in sign). Trends between faces are barely tested. No measured case had a halogen, a precursor or a large ligand, or was on Mo or a compound.", "That check is of clean faces. Among spectators only two values were checked, water's binding among O on Ru and CO's barrier to burning among O on Rh (with 0.44 of a layer, against the measured 0.5), and the mean absolute error was 0.18 eV (20% of the mean size) in rev-vdW-DF2, 0.33 (37%) in r²SCAN+rVV10, 0.18 (21%) in optB88-vdW and 0.27 (30%) in RPBE. These are too few for a pass.", "A lower arrangement may exist. A fragment that is no step's reactant has seldom had such a start.", "Of 161 random states and tops on covered faces, a search twice as long from another seed found one lower by over 0.1 eV for 29 (18%), by 1.12 eV at most, and only a higher one for 25. It found one for 1 of the 2 that had none.", "In 14 random cases with no spin in the narrower cells, VASP's r²SCAN+rVV10 gave the saddles' heights over their two ends within 0.008 eV of this program's on average (1.0% of their mean size), and 0.04 eV at worst."], "search": "The learned potential PET-MAD relaxed 118 starts, and then 96 changes to the lowest. Some were set aside, as it bonded to a spectator (39 starts); one of the slab's atoms left its site (4 starts). Another learned potential relaxed the lowest again. DFT relaxed 4 of the proposed structures.", "reaction": "H2O(g) → H2O*", "its_energy_eV": {"covered": {"rev-vdW-DF2": -0.87, "r²SCAN+rVV10": -1.01, "optB88-vdW": -0.9, "RPBE": -0.52, "range": "0.49 eV, 59% of their mean size (0.14 eV without RPBE)", "signs": "agree"}, "clean": {"rev-vdW-DF2": -0.43, "r²SCAN+rVV10": -0.53, "optB88-vdW": -0.43, "RPBE": -0.06}}, "rise_from_the_clean_face_eV": {"rev-vdW-DF2": -0.44, "r²SCAN+rVV10": -0.48, "optB88-vdW": -0.47, "RPBE": -0.46, "range": "0.04 eV, 9% of their mean size (0.04 eV without RPBE)", "signs": "agree"}, "in_rev-vdW-DF2": {"bonded": "O to 1 Si", "bonded_on_the_clean_face": "O to 1 Ta", "bonds_to_the_slab_Å": {"O1–Si(s)": [1.92]}, "own_bonds_Å": {"O1–H2": 0.98, "O1–H3": 1.0}, "bader_charge_e": -0.06, "bader_charges_e": {"O1": -1.23, "H2": 0.61, "H3": 0.57}, "work_function_eV": {"the_layer_alone": 5.45, "with_it": 5.0}, "wavenumbers_cm-1": "131 150 315 362 600 796 1505 3083 3565", "to_the_nearest_spectators_Å": ["O1–O(l) 2.66", "O1–O(l) 2.66", "H3–O(l) 3.49"], "structure_Å": "O1 0.00 0.00 1.67; H2 0.83 -0.34 2.07; H3 0.02 1.00 1.65; Si(s) -0.35 -0.53 -0.13; O(l) -0.70 -2.10 0.21; O(l) 1.30 -0.70 -0.54; O(l) -2.12 2.84 -0.41"}, "notes_on_the_results": {"doubts": ["H2O*, with the layer, moves an atom of the slab by about 1.21 Å, so it doesn't simply lie on the face as that was cut."]}, "run_times": ["a search for a fragment's layers with the learned potential PET-MAD (120 atoms): 5,534 s on 16 vCPUs (AMD EPYC).", "anneals by molecular dynamics, and relaxations with a learned potential, and not DFT (105 atoms): 125 s on one shared H100.", "relaxations with a learned potential, and not DFT, 2 runs (105 to 108 atoms): 2 to 3 s each on one shared H100.", "rev-vdW-DF2 relaxation of a slab in our DFT code, 9 runs (105 to 108 atoms): 130 to 705 s each on 16 vCPUs (AMD EPYC, Intel Xeon).", "rev-vdW-DF2 single point on a slab in our DFT code, with a search for lower electronic states, 5 runs (105 to 108 atoms): 34 to 878 s each on 16 vCPUs (AMD EPYC, Intel Xeon).", "a search for a fragment's poses with the learned potential PET-MAD (90 atoms): 179 s on 16 vCPUs (AMD EPYC).", "a search for a fragment's poses among spectators with the learned potential PET-MAD (108 atoms): 971 s on 16 vCPUs (AMD EPYC).", "r²SCAN+rVV10 single point on a slab in our DFT code, with a search for lower electronic states, 3 runs (105 to 108 atoms): 196 to 916 s each on 16 vCPUs (AMD EPYC, Intel Xeon).", "optB88-vdW single point on a slab in our DFT code, with a search for lower electronic states, 3 runs (105 to 108 atoms): 100 to 234 s each on 16 vCPUs (Intel Xeon).", "RPBE single point on a slab in our DFT code, with a search for lower electronic states, 3 runs (105 to 108 atoms): 73 to 156 s each on 16 vCPUs (AMD EPYC, Intel Xeon).", "rev-vdW-DF2 force constants of an adsorbate by finite differences in our DFT code (108 atoms): 1,112 s on 16 vCPUs (Intel Xeon)."]}